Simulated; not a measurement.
{"step": "Al(CH3CH(CH2)CH3)I2* → Al(CH3CH(CH2)CH3)I* + I*", "abbreviations": {"CH3CH(CH2)CH3": "isobutyl, C4H9"}, "face": "η₂-CuAl(001)", "about": "Part of a network of reactions for the thermal atomic layer deposition of CuAl on itself. The slab was cut from the crystal at rev-vdW-DF2's lattice (a = 12.064, b = 4.085, c = 6.914 Å), and is 11.3 Å thick, with its lowest 70% of atoms held and Al and Cu outermost. That cell is monoclinic, with β = 124.9°. In rev-vdW-DF2 it had the lowest surface energy of 43 endings of 6 low-index faces that aren't polar, each in its smallest cell, at chemical potentials midway between those of the film's equilibria with its two neighbouring solids. In rev-vdW-DF2's tests of this slab with Cl, CO and an adatom, a finer k-mesh than the energies' moved an energy of adsorption by up to 0.02 eV (1.6%), a wider cell (where the site was the same) by 0.01 eV (1.1%), and more held layers by 0.05 eV (3.6%), where the percentages are of those energies' mean size. The film is taken to be this form of the crystal, though it may grow in another, or be amorphous.", "method": "Plane-wave PAW DFT in our DFT code. rev-vdW-DF2 made the structures and vibrations, from starts that learned potentials proposed, and r²SCAN+rVV10, optB88-vdW and RPBE are single points on those structures. optB88-vdW is close kin to rev-vdW-DF2, so their agreement shows little, and RPBE has no dispersion, so it binds large fragments too weakly. A star marks what is adsorbed. Each fragment is alone in its cell on a clean face, where a film that grows is crowded and rough. Energies are electronic, with no zero-point energy unless they say so. The slab is Al60Cu55, with its lowest 80 atoms held, in a cell of 1.23 nm² by 30 Å, with a dipole correction. Its k-mesh is 2×2 shifted for structures and 3×3 shifted for energies, which are extrapolated from a Gaussian smearing of 0.2 eV. Each energy had a search for lower electronic states. rev-vdW-DF2's also tested for a magnet, and the other methods have spin only where it found one. Wavenumbers are with the slab held still, so by the reduced mass the stretch of a bond to one of its atoms is too low, by up to about half where that atom is much the lighter. Reactants and products are each at their lowest found, and apart, from runs that aren't among those timed here. Free molecules and solids were relaxed in rev-vdW-DF2 too, in cells and meshes of their own, and each method has one cutoff for them and the slab. Atoms count as bonded within 1.22 times the sum of their covalent radii plus 0.1 Å, and hollows of different stacking aren't told apart.", "search": "The learned potential PET-MAD began 18 scans and 40 guesses with the bonds half made, and refined the lowest, which it also tried at 24 other places. Another learned potential climbed from 32 copies of the lowest tops. DFT tried 5 of the lowest paths, and a lower one may exist. Moves between sites and conformers are taken to be faster than the step. One calculator jumped between all these structures, which is the likely cause of any warning on its trajectory's energy.", "known_errors": ["Against 15 barriers of small molecules on Ru, Rh, Ir and NiAl, derived from measurements (three are those of functionals that match molecular beams, one of them RPBE), the mean absolute error was 0.41 eV (46% of the mean size) in rev-vdW-DF2, 0.50 (55%) in r²SCAN+rVV10, 0.35 (39%) in optB88-vdW and 0.16 (18%) in RPBE. On average rev-vdW-DF2 put the 7 from the gas 0.56 eV (77%) too low, the 5 splittings on the surface 0.29 eV (31%) too low and the 3 recombinations 0.28 eV (22%) too high. In rev-vdW-DF2, 29 differences between them of over 0.2 eV (0.87 on average) were 58% off, and 86% had the right sign. So rev-vdW-DF2 missed our pass mark (0.2 eV and 25%, with differences under 50% off and 85% right in sign). RPBE met it. Trends between faces are barely tested. No measured case had a halogen, a precursor or a large ligand, or was on Mo or a silicide.", "In all 26 whole reactions that were checked against tabulated enthalpies (of metal halides, carbonyls and RuO₄), all four methods put the way from the gaseous precursor to the film too far uphill, by a mean 1.6 to 1.9 eV a molecule (47% to 57% of the mean size). Their spread doesn't show this error, and how it's shared among the steps is unknown.", "A random 162 steps were searched again on PET-MAD alone, about three times as hard and from another seed. In rev-vdW-DF2 its top was over 0.1 eV lower (about 14% of a typical barrier) in 24, and that much higher in 11. Only 10 of the lower ones were converged saddles that lead to the products, and those were at most 0.5 eV lower.", "As a test of the program alone, VASP made r²SCAN+rVV10 single points on the same structures for 1099 steps of smaller fragments without spin. Its barriers differed from our DFT code's by a mean 0.004 eV (0.6% of their mean size), and by at most 0.03."], "outcome": "In DFT a rough band between a minimum of the reactants and one of the products showed no saddle above both, so the top is the highest minimum on it.", "top_above_the_reactants_eV": {"rev-vdW-DF2": 0.38, "r²SCAN+rVV10": 0.49, "optB88-vdW": 0.37, "RPBE": 0.27, "range": "0.22 eV, 58% of their mean size (0.12 eV without RPBE)"}, "top_above_the_free_molecule_eV": {"rev-vdW-DF2": -2.09, "r²SCAN+rVV10": -2.09, "optB88-vdW": -2.23, "RPBE": -0.88, "range": "1.35 eV, 74% of their mean size (0.14 eV without RPBE)", "signs": "agree"}, "reaction_energy_eV": {"rev-vdW-DF2": 0.2, "r²SCAN+rVV10": 0.34, "optB88-vdW": 0.19, "RPBE": 0.07, "range": "0.27 eV, 135% of their mean size (0.15 eV without RPBE)", "signs": "agree"}, "rates": {"about": "By transition-state theory, at kT/h over the highest in free energy of the top and the two sides, with no tunnelling, diffusion or count of equivalent paths. Where two fragments meet, a constant is per site, and is to be multiplied by both coverages. The adsorbate's atoms vibrate harmonically on a rigid slab, with imaginary modes and those under 50 cm⁻¹ raised to that, which understates the entropy of what is loosely bound.", "°C": [200, 300, 400], "forward": {"rev-vdW-DF2_zero_point_change_to_the_top_eV": -0.01, "rev-vdW-DF2_prefactor_over_the_top_at_300_°C_per_s": "5.1e+13", "log10_rate_constant_per_s": {"rev-vdW-DF2": [9.6, 10.4, 11.0], "r²SCAN+rVV10": [8.5, 9.5, 10.2], "optB88-vdW": [9.7, 10.5, 11.1], "RPBE": [10.8, 11.4, 11.8], "range": [2.3, 1.9, 1.6], "range_without_RPBE": [1.2, 1.0, 0.9]}}, "backward": {"rev-vdW-DF2_zero_point_change_to_the_top_eV": 0.0, "rev-vdW-DF2_prefactor_over_the_top_at_300_°C_per_s": "2.1e+13", "log10_rate_constant_per_s": {"rev-vdW-DF2": [11.4, 11.8, 12.1], "r²SCAN+rVV10": [11.7, 12.1, 12.3], "optB88-vdW": [11.3, 11.8, 12.1], "RPBE": [11.2, 11.7, 12.0], "range": [0.5, 0.4, 0.3], "range_without_RPBE": [0.4, 0.3, 0.2]}}, "from_the_gas": {"about": "Of an ideal gas that is trapped at every collision, and then either leaves or takes this step, on 15 sites a nm².", "collisions_per_site_and_s_at_10_Pa": [4400.0, 4000.0, 3700.0], "log10_chance_per_collision": {"rev-vdW-DF2": [0.0, 0.0, 0.0], "r²SCAN+rVV10": [0.0, 0.0, 0.0], "optB88-vdW": [0.0, 0.0, 0.0], "RPBE": [0.0, 0.0, 0.0], "range": [0.0, 0.0, 0.0], "range_without_RPBE": [0.0, 0.0, 0.0]}}}, "in_rev-vdW-DF2": {"apart": {"Al(CH3CH(CH2)CH3)I2*": "Al to 1 Cu; I to 1 Al (×2)", "Al(CH3CH(CH2)CH3)I*": "Al to 2 Al and 1 Cu; I to 1 Al", "I*": "I to 2 Al"}, "along_the_path": {"before": {"eV_against_the_top_on_the_structures_mesh": -0.31, "parting_Al1–I15_Å": 2.78, "bonded": "Al to 1 Cu; I to 1 Al (×2)"}, "top": {"eV_against_the_top_on_the_structures_mesh": 0.0, "parting_Al1–I15_Å": 4.73, "bonded": "Al to 1 Al and 1 Cu; I to 2 Al; I to 1 Al"}, "after": {"eV_against_the_top_on_the_structures_mesh": 0.0, "parting_Al1–I15_Å": 4.73, "bonded": "Al to 1 Al and 1 Cu; I to 2 Al; I to 1 Al"}}, "at_the_top": {"bonds_to_the_slab_Å": {"Al1–Cu(s)": [2.35], "Al1–Al(s)": [2.81], "I15–Al(s)": [2.78, 2.98], "I16–Al(s)": [2.81]}, "own_bonds_Å": {"Al1–C2": 1.98, "C2–C5": 1.54, "C5–C7": 1.53, "C5–C11": 1.53, "Al1–I16": 2.73}, "bader_charge_e": -0.56, "bader_charges_e": {"Al1": 1.59, "C2": -0.68, "C5": 0.08, "C7": 0.03, "C11": 0.01, "I15": -0.7, "I16": -0.75}, "work_function_eV": {"clean": 4.09, "with_it": 4.27}, "d_band_centre_of_the_bonded_atoms_when_clean_eV": -3.45, "largest_move_of_a_slab_atom_Å": 0.36, "wavenumbers_cm-1": "24 27 37 39 39 46 62 71 77 96 105 124 180 236 256 268 342 372 414 608 631 802 891 927 936 986 1040 1134 1149 1177 1303 1308 1343 1362 1381 1420 1433 1445 1449 2848 2883 2900 2931 2941 2953 2984 2989 3005", "structure_Å": "Al1 0.00 0.00 2.17; C2 0.36 -0.94 3.87; H3 -0.56 -0.95 4.49; H4 1.09 -0.31 4.42; C5 0.91 -2.37 3.72; H6 1.74 -2.36 2.97; C7 1.50 -2.89 5.03; H8 2.31 -2.24 5.39; H9 1.91 -3.91 4.91; H10 0.72 -2.93 5.81; C11 -0.17 -3.33 3.20; H12 -0.62 -2.97 2.26; H13 -0.99 -3.42 3.94; H14 0.24 -4.34 3.02; I15 -4.53 -1.34 2.41; I16 -0.77 2.55 2.79; Cu(s) -0.64 -0.34 -0.06; Al(s) 1.93 -0.09 0.14; Al(s) -3.11 -0.59 0.14; Al(s) -6.32 -2.16 0.18; Al(s) -1.59 1.93 0.17"}}, "notes": ["No barrier was sought between the gas and its adsorbed state."], "run_times": ["a search for a fragment's poses with the learned potential PET-MAD (131 atoms): 1,077 s on 16 vCPUs (AMD EPYC).", "a search for a step's saddles with the learned potential PET-MAD (131 atoms): 2,136 s on 16 vCPUs (AMD EPYC).", "rev-vdW-DF2 search for a saddle and its ends in our DFT code, with the learned potential PET-MAD choosing the steps, 2 runs (131 atoms): 796 to 2,589 s each on 16 vCPUs (AMD EPYC, Intel Xeon).", "rev-vdW-DF2 relaxation of a slab in our DFT code (115 atoms): 109 s on 16 vCPUs (Intel Xeon).", "rev-vdW-DF2 single point on a slab in our DFT code, with a search for lower electronic states, 3 runs (115 to 131 atoms): 36 to 521 s each on 16 vCPUs (AMD EPYC).", "r²SCAN+rVV10 single point on a slab in our DFT code, with a search for lower electronic states, 2 runs (115 to 131 atoms): 228 to 339 s each on 16 vCPUs (AMD EPYC).", "optB88-vdW single point on a slab in our DFT code, with a search for lower electronic states, 2 runs (115 to 131 atoms): 94 to 135 s each on 16 vCPUs (AMD EPYC, Intel Xeon).", "RPBE single point on a slab in our DFT code, with a search for lower electronic states, 2 runs (115 to 131 atoms): 85 s each on 16 vCPUs (AMD EPYC, Intel Xeon).", "searches for saddles and their ends with a learned potential, and not DFT (131 atoms): 36 s on one shared H100.", "rev-vdW-DF2 force constants of an adsorbate by finite differences in our DFT code, 3 runs (131 atoms): 836 to 1,623 s each on 16 vCPUs (AMD EPYC, Intel Xeon)."]}